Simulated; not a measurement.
{"formula": "GeSb2Se4", "space_group": "R3m", "property": "Bader charges", "method": {"name": "r²SCAN+rVV10, with Bader's analysis of the density", "program": "our DFT code", "known_error": "In our tests on over 100 crystals, our DFT code's and VASP's mean charges of an element differed by 0.01 e in the median, and by about 0.3 e at most, in perchlorates, where our DFT code's match a calculation with all the electrons."}, "notes": ["Sites are numbered by element in the order of the structure's list, and are given only where an element's atoms differ by 0.05 e or more.", "A Bader charge is not an oxidation state: in a salt it's usually smaller, and in an alloy it also counts how the atoms share the space.", "Our own script averages the atoms' charges, and gives any maximum of the density on a bond between two like atoms of a non-metal or metalloid to those atoms.", "The values leave out spin–orbit coupling.", "The remaining notes are on the crystal's structure and ground state.", "With spin–orbit coupling a gap in r²SCAN+rVV10 is usually too narrow, so it needn't be nearer the real one than the gap without."], "caution": "The crystal's structure or ground state is in some doubt; see the notes after the results.", "structure": {"cell": {"a": 3.984, "c": 39.616}, "sites": [["Ge", "3a", 0, 0, 0], ["Sb", "3a", 0, 0, 0.1416], ["Sb", "3a", 0, 0, 0.5708], ["Se", "3a", 0, 0, 0.2777], ["Se", "3a", 0, 0, 0.4358], ["Se", "3a", 0, 0, 0.6987], ["Se", "3a", 0, 0, 0.8572]], "relaxed_in": "r²SCAN+rVV10", "starting_structure": "a calculated one, made by putting other elements into a structure from the Materials Project or the Crystallography Open Database and relaxing it with the learned potential PET-OMat"}, "values": {"mean_charges_e": {"Ge": 0.67, "Sb": 0.95, "Se": -0.64}, "charges_of_unlike_sites_e": {"Se1": -0.64, "Se2": -0.56, "Se3": -0.62, "Se4": -0.76}, "mean_basin_volumes_Å3": {"Ge": 20.0, "Sb": 22.4, "Se": 29.2}}, "ground_state": {"method": "r²SCAN+rVV10", "program": "our DFT code", "energy_above_hull_meV_per_atom": 45, "magnetic_order": "none"}, "notes_on_the_results": {"notes": ["The remaining notes are on the crystal's structure and ground state.", "Another structure of this formula, one from OQMD in space group R-3m, lies 15 meV per atom below the crystal.", "In r²SCAN+rVV10, a gap as narrow as this crystal's is often half the real one, or less."]}, "run_times": {"this_property": ["Our DFT code, r²SCAN+rVV10 single point with Bader charges (7 atoms, 256 k-points): 19 s on 4 vCPUs (AMD EPYC)."]}}